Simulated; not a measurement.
{"material": "amorphous Sn₀.₇La₀.₃O₁.₈₅ on GaN", "family": "amorphous insulators on GaN and silicon carbide", "design": {"channel": "GaN", "host": "Sn", "guest": "La", "share": 0.3, "nitrogen": 0}, "what": "one cell of amorphous Sn₀.₇La₀.₃O₁.₈₅", "formula": "La12Sn28O74", "method": "Quenched from the melt with the learned potential PET-MAD, which also gave the vibrations, and relaxed with its cell in r²SCAN (our DFT code). The gap with vibrations is from one snapshot, so its difference from the gap at rest is noisy. A gap is at Γ. It passes over one filled level for every 20 anions, and up to as many empty ones that are spread over fewer than ten atoms. The optical permittivity is from r²SCAN in VASP.", "check_against_measurements": {"summary": "Barriers for holes were compared with 18 photoemission values from three groups, mostly of simple oxides on GaN. A change of insulator within one group's values was 0.63 eV off, against 1.03 eV for predicting no change, but among the metal oxides alone it was hardly better than predicting no change. Barriers for electrons failed the same check (1.6 eV off, no better than no change), and oxynitrides, the interface's own dipole and the other properties are unchecked.", "properties": {"barrier for holes": {"bar": "missed, with an error in a change of 0.63 eV, where 0.5 was allowed and predicting no change gives 1.03", "least_change_taken_as_resolved": "0.65 eV"}}, "failed": {"barrier for electrons": "an error in a change of 1.63 eV, against a bar of 0.50 and 1.60 for predicting no change"}}, "known_limit": "Against 12 measured cases on GaN and SiC, ten of this method's conduction edges were within about 0.8 eV, as often high as low. MgO's was about 3 eV too low, and that of an oxide of Al and Ti 1.5 eV too high. So a change in the barrier for electrons between insulators was no better than predicting none.", "caveats": ["By our own rule, a cell is partly crystallised if its cations' strongest Bragg peak is over half a perfect crystal's. Glassy ones have 0.15 to 0.4 of it, and some lie between.", "The hybrid's gaps of these glasses can miss those of real films by about 2 eV either way. Silica's is 9.9 eV against a measured 8.9 (Afanas'ev and Stesmans, 2000), and MgO's barriers on GaN are 2.3 eV for holes and 0.1 for electrons, against a measured 1.2 and 2.8 (Supardan and colleagues, 2019)."], "quench_ps": 14.1, "partly_crystallised": false, "density_g_cm3": 6.152, "optical_permittivity_zz": 3.932, "gap_ev": {"r2scan": 2.187, "hse06": 3.179, "dielectric_dependent_pbe0": 3.953, "dielectric_dependent_pbe0_with_vibrations": 3.611}, "cations": {"La": {"anions_around": 7.5, "median_bond_angstrom": 2.506}, "Sn": {"anions_around": 5.429, "median_bond_angstrom": 2.056}}, "largest_force_left_ev_angstrom": 0.031, "structure_from_learned_potential": {"lattice_angstrom": [[11.864, 0.0, 0.0], [0.0, 11.864, 0.0], [0.0, 0.0, 11.864]], "sites_fractional": [["Sn", 0.5874, 0.7305, 0.1988], ["La", 0.0314, 0.3014, 0.8062], ["La", 0.8456, 0.5841, 0.1946], ["La", 0.3499, 0.4838, 0.2802], ["Sn", 0.8118, 0.1887, 0.5619], ["O", 0.3008, 0.146, 0.5166], ["O", 0.4214, 0.7323, 0.146], ["O", 0.8614, 0.0422, 0.794], ["Sn", 0.2851, 0.4712, 0.859], ["O", 0.1262, 0.9707, 0.5431], ["O", 0.1612, 0.423, 0.2426], ["O", 0.3112, 0.8318, 0.9541], ["Sn", 0.3477, 0.8407, 0.2654], ["O", 0.8092, 0.2659, 0.7202], ["O", 0.6977, 0.6786, 0.337], ["O", 0.7228, 0.4237, 0.1171], ["O", 0.5214, 0.1232, 0.0613], ["O", 0.1937, 0.2218, 0.7208], ["O", 0.7362, 0.5828, 0.5822], ["La", 0.9222, 0.6379, 0.8189], ["O", 0.9878, 0.9482, 0.3065], ["Sn", 0.9703, 0.9699, 0.8979], ["La", 0.7542, 0.8954, 0.6864], ["Sn", 0.3944, 0.2282, 0.0481], ["O", 0.751, 0.7396, 0.8281], ["O", 0.8517, 0.8878, 0.0074], ["Sn", 0.5296, 0.817, 0.509], ["O", 0.6829, 0.8822, 0.4852], ["O", 0.7676, 0.1115, 0.1825], ["La", 0.5816, 0.0304, 0.2237], ["O", 0.3323, 0.6451, 0.8232], ["Sn", 0.7314, 0.1416, 0.8287], ["Sn", 0.6382, 0.5576, 0.4486], ["O", 0.2271, 0.5384, 0.5153], ["O", 0.7102, 0.6866, 0.084], ["O", 0.3008, 0.9773, 0.371], ["O", 0.9356, 0.1999, 0.3596], ["Sn", 0.7812, 0.3986, 0.9551], ["O", 0.1365, 0.9242, 0.876], ["Sn", 0.5534, 0.1357, 0.5277], ["O", 0.9944, 0.6557, 0.6199], ["Sn", 0.0724, 0.51, 0.5948], ["O", 0.1446, 0.1741, 0.349], ["Sn", 0.0325, 0.0703, 0.4289], ["Sn", 0.517, 0.3237, 0.7839], ["O", 0.4887, 0.1455, 0.3635], ["O", 0.503, 0.642, 0.4977], ["O", 0.0979, 0.6631, 0.9025], ["O", 0.3004, 0.5518, 0.0231], ["Sn", 0.8042, 0.8141, 0.3973], ["Sn", 0.5606, 0.4612, 0.0737], ["O", 0.6331, 0.4212, 0.3646], ["O", 0.3092, 0.1017, 0.9445], ["O", 0.5206, 0.569, 0.9533], ["O", 0.8963, 0.8738, 0.5281], ["O", 0.9162, 0.4958, 0.9963], ["Sn", 0.4033, 0.6894, 0.9835], ["O", 0.6682, 0.971, 0.8738], ["O", 0.0211, 0.6754, 0.1638], ["O", 0.3613, 0.8196, 0.5399], ["O", 0.9444, 0.4555, 0.696], ["O", 0.5141, 0.8334, 0.3279], ["O", 0.5322, 0.7812, 0.9062], ["O", 0.6974, 0.1538, 0.4372], ["O", 0.4833, 0.9855, 0.5472], ["O", 0.5663, 0.169, 0.8316], ["O", 0.582, 0.7907, 0.6665], ["O", 0.3862, 0.3249, 0.9094], ["Sn", 0.0389, 0.8234, 0.6005], ["Sn", 0.2619, 0.6962, 0.5023], ["Sn", 0.8716, 0.9851, 0.1613], ["O", 0.9189, 0.7047, 0.3513], ["O", 0.3137, 0.9834, 0.7224], ["O", 0.3872, 0.963, 0.1566], ["O", 0.9224, 0.4156, 0.2687], ["O", 0.4776, 0.2462, 0.6267], ["O", 0.9613, 0.8431, 0.7572], ["La", 0.5772, 0.6222, 0.7587], ["Sn", 0.2093, 0.0814, 0.8065], ["Sn", 0.305, 0.9835, 0.5495], ["Sn", 0.7781, 0.4305, 0.6583], ["O", 0.3087, 0.6883, 0.3402], ["O", 0.334, 0.3315, 0.3875], ["O", 0.7664, 0.5037, 0.8199], ["O", 0.0785, 0.3706, 0.5002], ["O", 0.447, 0.3606, 0.1434], ["O", 0.6903, 0.0935, 0.6469], ["O", 0.5406, 0.5638, 0.2085], ["O", 0.1171, 0.7664, 0.4485], ["O", 0.1679, 0.4535, 0.7226], ["O", 0.1885, 0.766, 0.6643], ["Sn", 0.32, 0.1646, 0.345], ["La", 0.2065, 0.0036, 0.0904], ["La", 0.295, 0.3335, 0.5867], ["Sn", 0.0583, 0.7804, 0.2892], ["O", 0.9535, 0.1076, 0.5721], ["O", 0.6112, 0.4241, 0.683], ["O", 0.6121, 0.3681, 0.9331], ["O", 0.0077, 0.0152, 0.0698], ["O", 0.6028, 0.8798, 0.0978], ["O", 0.1535, 0.3904, 0.9328], ["O", 0.768, 0.8847, 0.2503], ["La", 0.1062, 0.5235, 0.0699], ["La", 0.4766, 0.9793, 0.9194], ["O", 0.0618, 0.1199, 0.8788], ["O", 0.8073, 0.3494, 0.5103], ["La", 0.7624, 0.2912, 0.2953], ["Sn", 0.0542, 0.3312, 0.3373], ["Sn", 0.6955, 0.8186, 0.9669], ["Sn", 0.2065, 0.7691, 0.8343], ["O", 0.8277, 0.2396, 0.9374], ["O", 0.2909, 0.1781, 0.1733], ["O", 0.187, 0.8403, 0.2032], ["O", 0.402, 0.4444, 0.7365]]}, "structure_after_r2scan": {"lattice_angstrom": [[12.28, -0.122, -0.023], [-0.122, 11.824, -0.054], [-0.023, -0.054, 11.479]], "sites_fractional": [["Sn", 0.5822, 0.7297, 0.2028], ["La", 0.0358, 0.3087, 0.812], ["La", 0.8365, 0.5832, 0.2122], ["La", 0.3464, 0.4926, 0.2641], ["Sn", 0.8059, 0.1798, 0.5697], ["O", 0.2979, 0.1459, 0.5198], ["O", 0.4222, 0.7214, 0.1501], ["O", 0.8481, 0.038, 0.7969], ["Sn", 0.2889, 0.4623, 0.8643], ["O", 0.1232, 0.9734, 0.5431], ["O", 0.1678, 0.4215, 0.237], ["O", 0.3122, 0.8248, 0.954], ["Sn", 0.3461, 0.8386, 0.2608], ["O", 0.798, 0.2661, 0.7284], ["O", 0.6954, 0.7009, 0.3384], ["O", 0.7303, 0.4276, 0.1094], ["O", 0.5224, 0.1229, 0.0686], ["O", 0.2064, 0.2316, 0.7314], ["O", 0.7405, 0.5861, 0.588], ["La", 0.9195, 0.6353, 0.8168], ["O", 0.9991, 0.9547, 0.2947], ["Sn", 0.9694, 0.9725, 0.8906], ["La", 0.7515, 0.8886, 0.6908], ["Sn", 0.4002, 0.2251, 0.0496], ["O", 0.7507, 0.7381, 0.834], ["O", 0.85, 0.896, 0.0123], ["Sn", 0.5253, 0.8185, 0.5117], ["O", 0.678, 0.887, 0.4901], ["O", 0.7667, 0.1229, 0.1756], ["La", 0.5922, 0.0367, 0.2331], ["O", 0.3173, 0.6371, 0.8258], ["Sn", 0.7189, 0.1318, 0.8386], ["Sn", 0.6474, 0.5711, 0.446], ["O", 0.2186, 0.5423, 0.5173], ["O", 0.7064, 0.6864, 0.0893], ["O", 0.2985, 0.9743, 0.3675], ["O", 0.9483, 0.1938, 0.337], ["Sn", 0.7819, 0.3863, 0.9461], ["O", 0.1337, 0.9227, 0.8911], ["Sn", 0.5539, 0.1328, 0.5306], ["O", 0.9951, 0.6551, 0.6181], ["Sn", 0.0706, 0.5081, 0.5948], ["O", 0.1509, 0.1752, 0.3474], ["Sn", 0.0373, 0.0739, 0.4268], ["Sn", 0.5171, 0.3214, 0.7808], ["O", 0.4856, 0.146, 0.3654], ["O", 0.5115, 0.6385, 0.493], ["O", 0.0897, 0.6606, 0.9051], ["O", 0.2973, 0.5459, 0.0351], ["Sn", 0.8004, 0.8304, 0.398], ["Sn", 0.5702, 0.4597, 0.0753], ["O", 0.7202, 0.4688, 0.3453], ["O", 0.3054, 0.0989, 0.9495], ["O", 0.5099, 0.5589, 0.9548], ["O", 0.8942, 0.8788, 0.5328], ["O", 0.9338, 0.4563, 0.9616], ["Sn", 0.3994, 0.6817, 0.9811], ["O", 0.6588, 0.9674, 0.8827], ["O", 0.0121, 0.6675, 0.1635], ["O", 0.3605, 0.8156, 0.5455], ["O", 0.9414, 0.4531, 0.6916], ["O", 0.5075, 0.836, 0.3306], ["O", 0.5322, 0.7734, 0.9144], ["O", 0.6932, 0.1527, 0.4338], ["O", 0.4782, 0.985, 0.5485], ["O", 0.5605, 0.1654, 0.8306], ["O", 0.5796, 0.7872, 0.6704], ["O", 0.3907, 0.3213, 0.9096], ["Sn", 0.0354, 0.8252, 0.5983], ["Sn", 0.2511, 0.7011, 0.5047], ["Sn", 0.8759, 0.0048, 0.1577], ["O", 0.9111, 0.723, 0.3482], ["O", 0.3059, 0.9806, 0.7233], ["O", 0.3824, 0.958, 0.1455], ["O", 0.9407, 0.4137, 0.2489], ["O", 0.4751, 0.2459, 0.6222], ["O", 0.9604, 0.8443, 0.7597], ["La", 0.5858, 0.6161, 0.7623], ["Sn", 0.2097, 0.0838, 0.806], ["Sn", 0.3041, 0.9816, 0.5478], ["Sn", 0.7772, 0.4277, 0.6547], ["O", 0.3067, 0.6889, 0.342], ["O", 0.3395, 0.3394, 0.3847], ["O", 0.7647, 0.5041, 0.8197], ["O", 0.0783, 0.3685, 0.4957], ["O", 0.4587, 0.3586, 0.146], ["O", 0.6843, 0.0873, 0.6499], ["O", 0.5471, 0.5594, 0.2205], ["O", 0.112, 0.7662, 0.4439], ["O", 0.1633, 0.4536, 0.727], ["O", 0.1813, 0.7711, 0.6657], ["Sn", 0.3235, 0.1711, 0.3474], ["La", 0.1996, 0.0073, 0.1004], ["La", 0.2938, 0.3387, 0.5872], ["Sn", 0.0528, 0.7842, 0.2814], ["O", 0.9486, 0.1121, 0.5655], ["O", 0.6136, 0.4197, 0.6743], ["O", 0.6144, 0.3686, 0.9278], ["O", 0.0045, 0.0391, 0.0596], ["O", 0.6016, 0.8785, 0.1089], ["O", 0.1649, 0.3779, 0.9412], ["O", 0.7737, 0.9163, 0.258], ["La", 0.0959, 0.5149, 0.0694], ["La", 0.4679, 0.9688, 0.9346], ["O", 0.0544, 0.1137, 0.8413], ["O", 0.8105, 0.3375, 0.5084], ["La", 0.7838, 0.2911, 0.292], ["Sn", 0.0622, 0.3281, 0.3273], ["Sn", 0.6952, 0.8207, 0.9751], ["Sn", 0.1995, 0.7668, 0.8413], ["O", 0.8094, 0.2238, 0.9537], ["O", 0.2949, 0.1805, 0.1739], ["O", 0.1862, 0.8328, 0.1976], ["O", 0.4038, 0.4436, 0.7361]]}, "run_times": ["r²SCAN and HSE06 on the channel's crystal in our DFT code (4 atoms): 11 s on 16 vCPUs (Intel Xeon).", "melt, quench and vibrations of the glass with PET-MAD, 6 runs (114 atoms): 973 to 2,774 s each on 4 vCPUs (AMD EPYC, Intel Xeon).", "r²SCAN relaxation of the glass in our DFT code, 6 runs (114 atoms): 178 to 932 s each on 16 vCPUs (AMD EPYC, Intel Xeon).", "levels of the glass in our DFT code, once with HSE06 and twice with dielectric-dependent PBE0, 6 runs (114 atoms): 423 to 770 s each on 16 vCPUs (AMD EPYC, Intel Xeon).", "melt and quench of the insulator on the channel with PET-MAD, 10 runs (291 atoms): 539 to 1,801 s each on 16 vCPUs (AMD EPYC, Intel Xeon).", "r²SCAN relaxation of the stack in our DFT code, 10 runs (381 atoms): 445 to 989 s each on 16 vCPUs (Intel Xeon)."]}